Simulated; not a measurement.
{"formula": "CsKAuP", "space_group": "P2_1/m", "property": "Mössbauer parameters", "of": {"nucleus": "197Au"}, "method": {"name": "r²SCAN+rVV10", "program": "dft", "known_error": "Those of linear gold(I) were 11 to 38% too small, and those of square-planar gold(III) up to 1.9 mm/s off, most of all where the measured one is near zero."}, "notes": ["Spin–orbit coupling is left out, which can move the gradients at and beside Au. In our tests it moved some heavy elements' by next to nothing, and Bi's in Bi₂Se₃ by over half.", "The line was fitted to shifts from −1.47 to +2.45 mm/s, so one outside that range may be further off."], "caution": "The crystal's structure or ground state is in some doubt; see the notes after the results.", "structure": {"cell": {"a": 6.178, "b": 6.268, "c": 6.696, "beta": 108.69}, "sites": [["Cs", "2e", 0.4474, 0.25, 0.8268], ["K", "2e", 0.8031, 0.25, 0.5079], ["Au", "2a", 0, 0, 0], ["P", "2e", 0.2044, 0.25, 0.2654]], "relaxed_in": "r²SCAN+rVV10", "starting_structure": "a calculated one from the Open Quantum Materials Database"}, "values": {"sites": {"Au": {"isomer_shift_mm_per_s": null, "quadrupole_splitting_mm_per_s": -6.36, "Vzz_1e21_V_per_m2": -59.9, "asymmetry": 0.06, "Vzz_axis": "towards a neighbouring P"}}}, "ground_state": {"method": "r²SCAN+rVV10", "program": "dft", "energy_above_hull_meV_per_atom": 14, "magnetic_order": "none"}, "notes_on_the_results": {"notes": ["The parameters are for atoms at rest. Velocities are for the γ ray of 77.3 keV. The splitting has the sign of eQVzz, for the ground level's tabulated quadrupole moment Q of +547 mb (Stone, IAEA, INDC(NDS)-0833, 2021).", "At Au the isomer shift comes out as +4.25 mm/s.", "By Löwdin's projections in the DFT code, Au's d orbitals hold 9.66 electrons, and dxy + dx²−y² − (dxz + dyz)/2 − dz² is +0.18, with z along the axis of Vzz. These counts move charge from anions to cations, so they compare only between sites with like neighbours, and to about 0.03 electron. A positive imbalance makes Vzz more positive, but uneven p orbitals, which aren't counted, often outweigh it.", "The isomer shift is against a source in Pt, from the density at the nucleus by a straight line that is fitted to the measured shifts of 12 sites. It misses those by nearly a fifth of their range, so the shift isn't given as a value.", "The remaining notes are on the crystal's structure and ground state.", "At its size, the gap in r²SCAN+rVV10 is typically 20 to 40% too narrow, by our tests, and can be under half the real one."]}, "run_times": {"this_property": ["r²SCAN+rVV10 single point with electric field gradients (8 atoms, 150 k-points): 23 s on 4 vCPUs (Intel Xeon).", "r²SCAN+rVV10 single point (8 atoms, 150 k-points): 55 s on 4 vCPUs (Intel Xeon).", "Together these used 5.2 vCPU-minutes."]}}